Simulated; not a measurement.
{"formula": "AuO", "space_group": "C2/m", "property": "band gap under pressure", "method": {"name": "r²SCAN+rVV10, from cells of slightly less and more volume with the shape and atoms relaxed, at 0 K", "program": "dft", "known_error": "In our tests of r²SCAN on nine mostly stiff crystals without moments, the gap's dE/d ln V was on average 1.0 eV from the measured one and its dE/dP 7 meV per GPa, though a soft crystal's error per GPa can be many times that."}, "notes": ["Its molecules, chains or layers are only weakly bound to one another, so the modulus, and any slope per GPa, is rough.", "The slopes leave out spin–orbit coupling, which can change them."], "caution": "Some of these results are doubtful; see the notes after them.", "structure": {"cell": {"a": 6.321, "b": 3.06, "c": 6.227, "beta": 98.06}, "sites": [["Au", "2a", 0, 0, 0], ["Au", "2d", 0, 0.5, 0.5], ["O", "4i", 0.0925, 0, 0.7029]], "relaxed_in": "r²SCAN+rVV10", "starting_structure": "a calculated one, made by putting other elements into a structure from the Materials Project or the Crystallography Open Database and relaxing it with the learned potential PET-OMat"}, "values": {"gap_slope_with_pressure_meV_per_GPa": -12.1, "gap_slope_with_log_volume_eV": 0.48, "least_direct_gap_slope_with_log_volume_eV": 0.37, "hydrostatic_bulk_modulus_GPa": 39.5}, "ground_state": {"method": "r²SCAN+rVV10", "program": "dft", "energy_above_hull_meV_per_atom": 63, "band_gap_eV": 0.15, "band_gap_with_spin_orbit_eV": 0.18, "magnetic_order": "none"}, "notes_on_the_results": {"notes": ["With 1% less and more volume (steps of 0.01 in ln V), and the shape and atoms relaxed, the pressure changes by +0.41 and −0.38 GPa, which is a bulk modulus of 39.5 GPa. Each 1% of volume changes a by 1.01%, b by 0.05% and c by −0.19%, and the angles too.", "The r²SCAN+rVV10 gap changes by −5 meV when squeezed and by +5 meV when stretched, so dE/d ln V is 0.48 eV and dE/dP is −12.1 meV per GPa.", "The least direct gap changes by −4 meV when squeezed and by +4 meV when stretched, so its dE/d ln V is 0.37 eV and its dE/dP is −9.3 meV per GPa.", "A slope of under 1 eV in the volume is within the method's error, so even its sign is unsure.", "The remaining notes are on the crystal's structure and ground state.", "The crystal's relaxation moved far from the starting structure.", "Another structure of this formula, one built by analogy with a form of AgO, in space group P2_1/c, lies 40 meV per atom below the crystal.", "In r²SCAN+rVV10, a gap as narrow as this crystal's is often half the real one, or less."]}, "run_times": {"this_property": ["r²SCAN+rVV10 relaxation in a fixed cell, 9 runs (4 atoms, 648 k-points): from 5 s (1 step) to 8 s (5 steps) on 16 vCPUs (AMD EPYC), summing to 55 s.", "r²SCAN+rVV10 single point with band energies, 2 runs (4 atoms, 384 k-points, bands at 543 k-points): 18 to 19 s each on 4 vCPUs (Intel Xeon).", "r²SCAN+rVV10 single point with band energies (4 atoms, 384 k-points, bands at 543 k-points): 5 s on 16 vCPUs (Intel Xeon).", "Together these used 18 vCPU-minutes."]}}